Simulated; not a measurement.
{"formula": "LaGaO3", "space_group": "R-3c", "property": "Seebeck coefficient against doping and temperature", "of": {"carriers": "holes"}, "method": {"name": "Boltzmann equation at a constant relaxation time, on r²SCAN's bands with spin–orbit coupling", "program": "The DFT code and BoltzTraP2 26.3.1", "known_error": "In our only tests with gaps over 1 eV in r²SCAN, on three oxides and TiCoSb, whose gaps reach 2.2 eV, it fell short of all 14 measured coefficients, typically by a third."}, "notes": ["BoltzTraP2 interpolated the bands from 324 k-points that symmetry leaves distinct, and misses further points near the edges by about 3 meV.", "Each mass is that of one parabolic band with as many holes and the same conductivity or Seebeck coefficient.", "The values without an axis are for grains of all orientations side by side.", "While one sign of carrier conducts, the coefficient depends on how the relaxation time changes with energy, and not on its length. The second set of values has scattering in proportion to the density of states, which in doped crystals missed measurements by more, nearly always falling short, and sometimes had the wrong sign.", "Doping only moves the Fermi level in the static crystal's bands, which is crude at 10²¹ per cm³. Phonon drag and polarons are left out, and whether the crystal can be so doped or so heated isn't calculated.", "The remaining notes are on the crystal's structure and ground state.", "The gap in r²SCAN is typically 20 to 30% too narrow, by our tests."], "caution": "Some of these results are doubtful; see the notes after them.", "values": {"net_doping_per_cm3": [1e+18, 1e+19, 1e+20, 1e+21], "seebeck_coefficient_microvolt_per_K": {"300 K": [750, 552, 354, 166], "600 K": [826, 628, 429, 234], "900 K": [870, 672, 474, 277]}, "seebeck_coefficient_with_scattering_by_density_of_states_microvolt_per_K": {"300 K": [699, 501, 306, 126], "600 K": [782, 583, 385, 192], "900 K": [831, 633, 435, 240]}, "seebeck_coefficient_by_axis_microvolt_per_K": {"a": {"300 K": [751, 553, 356, 167], "600 K": [832, 633, 435, 241], "900 K": [878, 680, 482, 286]}, "c": {"300 K": [749, 550, 353, 164], "600 K": [821, 622, 424, 228], "900 K": [863, 664, 466, 269]}}, "conductivity_over_relaxation_time_1e18_per_ohm_m_s": {"300 K": [0.018, 0.18, 1.8, 18], "600 K": [0.015, 0.15, 1.5, 14], "900 K": [0.012, 0.12, 1.2, 12]}, "conductivity_over_relaxation_time_by_axis_1e18_per_ohm_m_s": {"a": {"300 K": [0.013, 0.13, 1.3, 12], "600 K": [0.01, 0.1, 1.0, 10], "900 K": [0.0088, 0.088, 0.88, 8.6]}, "c": {"300 K": [0.03, 0.3, 3.0, 28], "600 K": [0.024, 0.24, 2.3, 22], "900 K": [0.019, 0.19, 1.9, 18]}}, "fermi_level_below_the_valence_band_top_eV": {"300 K": [-0.16, -0.1, -0.04, 0.03], "600 K": [-0.38, -0.26, -0.14, -0.02], "900 K": [-0.62, -0.45, -0.27, -0.08]}, "conductivity_mass_in_electron_masses": {"300 K": [1.5, 1.5, 1.5, 1.6], "600 K": [1.9, 1.9, 1.9, 2.0], "900 K": [2.3, 2.3, 2.3, 2.4]}, "seebeck_mass_in_electron_masses": {"300 K": [7.3, 7.3, 7.3, 7.1], "600 K": [6.6, 6.6, 6.5, 6.4], "900 K": [6.2, 6.2, 6.2, 6.1]}, "highest_power_factor_over_relaxation_time_1e10_W_per_m_K2_s": {"300 K": 48, "600 K": 77, "900 K": 90}, "doping_at_that_power_factor_per_cm3": {"300 K": 1e+21, "600 K": 1e+21, "900 K": 1e+21}, "seebeck_coefficient_at_that_power_factor_microvolt_per_K": {"300 K": 166, "600 K": 234, "900 K": 277}, "gap_of_these_bands_eV": 4.44}, "structure": {"cell": {"a": 5.531, "c": 13.351}, "sites": [["La", "6a", 0, 0, 0.25], ["Ga", "6b", 0, 0, 0], ["O", "18e", 0.4389, 0, 0.25]], "relaxed_in": "r²SCAN", "starting_structure": "a calculated one from the Materials Project"}, "ground_state": {"method": "r²SCAN", "program": "dft", "energy_above_hull_meV_per_atom": 0, "magnetic_order": "none"}, "notes_on_the_results": {"notes": ["The bands have a gap of 4.44 eV, against a gap of 4.44 eV without spin–orbit coupling. r²SCAN puts empty f bands too low and filled ones too high, so these results would be unreliable if the narrow f bands of La lay near a band edge, which this calculation doesn't tell.", "Within 0.3 eV of their top, the valence bands have maxima at a point near k = (0.33, 0.33, 0) (6 valleys), at Γ (one valley, 0.13 eV lower), at the zone-boundary point k = (0.5, 0, 0.5) (3 valleys, 0.15 eV lower), at Γ (one valley, shared by 2 bands, 0.20 eV lower) and further off at other points. Here k is in the reciprocal axes of the conventional cell. Valleys with a barrier of under 15 meV between them count as one.", "The highest power factor is sought among the dopings of 10¹⁷ to 10²¹ per cm³ that give the coefficient the carriers' own sign, and leave the Fermi level within 0.5 eV of the gap. At 300, 600 and 900 K it is still rising at one of those limits."]}, "run_times": {"this_property": ["r²SCAN+SOC single point with band energies, 3 runs (10 atoms, 80 k-points): from 19 s (bands at 44 k-points) to 65 s (bands at 217 k-points) on 16 vCPUs, summing to 2.2 min.", "BoltzTraP2, band interpolation and Boltzmann transport (10 atoms, 18 bands, 324 irreducible k-points): 23 s on 4 vCPUs (Intel Xeon).", "BoltzTraP2, band interpolation and search for valleys (10 atoms, 18 bands, 324 irreducible k-points): 6 s on 4 vCPUs (Intel Xeon).", "Together these used 37 vCPU-minutes."]}}